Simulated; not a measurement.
{"material": "amorphous SiO₂/largely crystalline HfO₂ with an oxide layer of 75% Pb and 25% Sc", "family": "dipole layers between amorphous silica and largely crystalline hafnia", "design": {"dopant": "Sc", "codopant": "Pb", "share": 75}, "added_cations_1e14_per_cm2": {"Pb": 5.44, "Sc": 1.81}, "method": "Learned potentials made this structure. NEP89 quenched the two films, and PET-MAD relaxed them, and then, with every mass set to 25 u, melted the middle of the stack at 5000 K, held it at 3200 K for 4.5 ps, cooled it to 1400 K in 9 ps and then to 100 K, and relaxed it. r²SCAN at 500 eV (PAW, Γ point, dipole correction) then relaxed it for up to 12 steps, towards 0.12 eV/Å. Atoms tagged 0 stayed where the potentials put them, and those tagged 2 moved as one body. The undoped stacks' and crystalline oxides' values were calculated beforehand in the DFT code, with the same PAW files. A threshold shift is the vacuum step of a blank, which is the same stack with a layer of HfO₂, less this stack's.", "check_against_measurements": "This method missed its check: for six elements, differences between mean shifts were 0.32 V off, where 0.25 was allowed and predicting no change gives 0.44. That supports a large change's direction, and not its size. The other quantities are unchecked. No measured shift was compared for Pb. Measured with Sc alone, in other stacks: −0.05 V for a whole film of its oxide, with fixed charge taken out (Adachi et al., ECS Transactions 11(4), 157, 2007).", "limits": "There is no silicon channel, gate metal or fixed charge, and the layer was put at the interface by hand. The potentials have no explicit long-range electrostatics. PET-MAD's energies favour large dipoles more than r²SCAN's do, so it probably exaggerates differences between layers. The slab's free faces can set its gap. The melt's height is fixed by an assumed volume for each oxide, which the added thickness mostly repeats.", "note": "This is one small glass. Its step scatters from glass to glass by 0.6 to 1.2 V, depending on the layer, so only the mean of many is a prediction. A state's shares are as the DFT code divides it among the atoms, and another division would give other shares.", "zero_of_the_shifts": "The blank only adds HfO₂ to HfO₂, which should shift nothing, yet its vacuum step lies 0.26 ± 0.05 V from that of the stack with no layer, for an unknown cause. So the zero of these shifts is unsure by about that much, and those from the blank were mostly more negative than the measured ones.", "threshold_shift_of_all_cells_V": {"mean": -0.781, "standard_error": 0.069, "cells": 127, "mean_from_the_stack_with_no_layer": -0.507}, "r2SCAN": {"vacuum_step_hafnia_less_silica_eV": -1.315, "slab_gap_eV": 3.821, "highest_filled_state_shares": {"O": 0.8, "Si": 0.01, "Hf": 0.02, "Pb": 0.15, "Sc": 0.01}, "lowest_empty_state_shares": {"O": 0.5, "Si": 0.0, "Hf": 0.5, "Pb": 0.01, "Sc": 0.0}, "threshold_shift_V": -0.462, "largest_force_left_eV_per_angstrom": 0.086, "dopants": {"Pb": {"effective_coordination_number": 3.93, "oxygen_bond_angstrom": 2.433, "share_of_its_oxygens_on_Si": 0.64, "share_of_its_oxygens_on_Hf": 0.64}, "Sc": {"effective_coordination_number": 5.62, "oxygen_bond_angstrom": 2.119, "share_of_its_oxygens_on_Si": 0.6, "share_of_its_oxygens_on_Hf": 0.6}}, "Si_O_Si_bridges": 42, "oxygens_on_one_Si": 14, "O_O_bonds": 0}, "structure_from_the_learned_potentials": {"cell_angstrom": [10.5, 10.5, 30.0], "elements": "O O Si O Si Si Si O O O O Si O O O O O O O Si O Si O Si O Si Si O O Si O Si O O O O O Si O O Si O Si Si O O Si O O O O Si Si O O O Si O Si O O O O O O O O Si O Si Si O O O O O Hf O O Hf Hf Hf O O Hf O O O O O Hf O O Hf Hf Hf Hf O O O O O Hf O Hf O O O Hf O O O O O O O Hf Hf Hf Hf Hf O Hf Hf O O O O O O Hf O O Hf O O O Hf O O Hf O O O O Pb Pb O Sc Sc O Pb O O Pb O Pb Pb O O O", "tags": "10101110010010010110101010010010010000111011101000000100111001110110001011212111111121122221121212111121122121122222111111212111111121111221111111111111111111111", "positions_angstrom": [[3.655, 1.105, 10.064], [4.858, 1.587, 7.808], [4.882, 6.782, 9.715], [4.294, 5.002, 6.886], [0.252, 4.358, 11.881], [3.536, 2.06, 12.702], [4.836, 5.835, 14.285], [9.667, 4.363, 6.29], [8.791, 8.791, 8.434], [1.746, 4.937, 11.603], [9.619, 6.216, 7.954], [8.195, 3.984, 6.911], [3.93, 5.893, 10.72], [8.882, 0.385, 5.339], [7.023, 5.058, 6.555], [9.994, 3.528, 10.642], [2.601, 3.229, 6.074], [0.633, 0.157, 13.473], [9.434, 9.496, 15.139], [2.325, 1.642, 6.175], [2.807, 7.635, 16.052], [7.65, 1.052, 6.185], [5.797, 9.276, 12.953], [9.894, 7.629, 8.69], [3.628, 7.95, 12.108], [5.708, 5.776, 7.143], [1.197, 8.036, 6.414], [9.688, 8.498, 12.646], [0.794, 8.129, 8.012], [0.125, 5.529, 6.86], [5.767, 7.814, 10.637], [8.999, 10.402, 8.44], [2.305, 1.253, 7.778], [3.308, 5.826, 13.501], [0.942, 1.291, 5.433], [7.701, 0.554, 7.737], [5.988, 5.991, 8.73], [3.509, 1.893, 8.685], [5.718, 6.595, 12.949], [9.975, 7.472, 10.267], [2.765, 6.335, 11.979], [0.524, 9.231, 5.562], [5.237, 7.937, 12.208], [4.998, 10.329, 13.936], [0.114, 3.531, 13.287], [8.339, 3.732, 8.508], [4.308, 8.22, 16.031], [3.242, 3.494, 8.695], [4.696, 9.592, 7.251], [5.389, 7.23, 6.481], [7.774, 2.646, 6.132], [4.857, 0.524, 6.55], [4.173, 8.086, 7.159], [7.426, 2.663, 10.714], [3.883, 7.493, 8.652], [3.593, 0.827, 5.566], [8.778, 2.738, 9.842], [5.784, 4.47, 14.043], [10.326, 7.257, 11.835], [1.544, 5.079, 7.52], [6.196, 0.616, 5.652], [8.465, 0.385, 13.283], [4.805, 2.683, 11.932], [1.42, 7.342, 11.995], [0.556, 6.672, 5.794], [9.18, 1.076, 9.638], [9.813, 5.741, 12.214], [10.387, 0.167, 5.919], [2.803, 8.039, 6.298], [2.924, 4.26, 7.29], [9.673, 9.867, 13.584], [10.269, 0.291, 7.53], [5.07, 2.662, 21.358], [7.982, 0.858, 18.062], [6.131, 4.427, 22.837], [2.793, 0.995, 20.061], [1.857, 6.174, 23.814], [5.126, 6.178, 21.318], [2.139, 5.763, 17.944], [1.852, 6.084, 19.886], [0.286, 2.649, 17.204], [1.139, 2.0, 14.341], [3.856, 0.395, 12.836], [8.508, 8.01, 21.883], [9.542, 0.925, 23.592], [10.408, 2.047, 19.348], [10.261, 9.864, 19.926], [6.13, 0.927, 22.844], [8.328, 2.675, 23.938], [3.186, 7.925, 23.775], [7.019, 6.18, 22.219], [5.82, 1.163, 14.283], [3.158, 4.409, 20.122], [1.857, 9.671, 23.818], [4.103, 7.914, 21.922], [7.02, 2.676, 22.219], [1.61, 2.935, 20.184], [8.326, 6.169, 23.934], [7.994, 6.234, 20.192], [9.489, 4.075, 17.805], [6.805, 4.298, 18.567], [3.062, 7.84, 20.093], [9.544, 4.426, 23.579], [4.245, 9.64, 15.187], [3.239, 1.178, 17.847], [3.182, 0.923, 23.765], [0.105, 2.667, 22.876], [2.084, 2.815, 18.277], [7.02, 9.677, 22.222], [8.494, 4.332, 21.821], [2.623, 6.155, 21.961], [8.325, 9.671, 23.945], [0.104, 6.173, 22.878], [0.104, 9.671, 22.887], [6.129, 7.927, 22.846], [0.817, 4.42, 24.652], [4.144, 4.436, 21.953], [4.084, 0.917, 21.895], [6.634, 9.548, 17.875], [8.615, 4.386, 19.596], [6.486, 2.354, 18.005], [7.65, 2.559, 20.136], [9.542, 7.925, 23.588], [8.995, 8.057, 19.851], [3.184, 4.427, 23.764], [8.272, 8.263, 18.052], [8.52, 0.908, 21.87], [2.562, 9.666, 21.918], [4.078, 5.003, 15.699], [6.98, 2.556, 16.121], [2.115, 5.715, 15.98], [5.035, 9.679, 21.389], [0.816, 0.925, 24.661], [8.879, 0.829, 19.84], [7.522, 9.656, 20.166], [2.306, 9.903, 18.107], [0.458, 7.532, 19.734], [1.856, 2.672, 23.812], [0.815, 7.92, 24.659], [6.884, 9.938, 16.06], [1.794, 9.452, 19.908], [1.879, 1.363, 16.233], [0.422, 4.605, 20.201], [2.607, 2.696, 21.982], [5.264, 0.641, 18.348], [4.812, 5.396, 18.056], [9.43, 4.824, 15.017], [5.022, 8.376, 17.484], [7.909, 0.849, 15.189], [5.118, 2.992, 15.252], [9.863, 1.892, 15.566], [6.211, 4.487, 11.722], [1.047, 3.903, 15.782], [1.997, 1.98, 12.217], [0.147, 8.501, 16.621], [4.605, 2.824, 17.27], [5.978, 0.904, 10.886], [1.979, 10.29, 11.386], [3.289, 2.564, 14.237], [0.33, 6.522, 15.456], [5.224, 7.144, 15.23]]}, "structure_after_r2SCAN": {"cell_angstrom": [10.5, 10.5, 30.0], "elements": "O O Si O Si Si Si O O O O Si O O O O O O O Si O Si O Si O Si Si O O Si O Si O O O O O Si O O Si O Si Si O O Si O O O O Si Si O O O Si O Si O O O O O O O O Si O Si Si O O O O O Hf O O Hf Hf Hf O O Hf O O O O O Hf O O Hf Hf Hf Hf O O O O O Hf O Hf O O O Hf O O O O O O O Hf Hf Hf Hf Hf O Hf Hf O O O O O O Hf O O Hf O O O Hf O O Hf O O O O Pb Pb O Sc Sc O Pb O O Pb O Pb Pb O O O", "tags": "10101110010010010110101010010010010000111011101000000100111001110110001011212111111121122221121212111121122121122222111111212111111121111221111111111111111111111", "positions_angstrom": [[3.685, 1.07, 10.038], [4.858, 1.587, 7.808], [4.874, 6.763, 9.693], [4.294, 5.002, 6.886], [0.273, 4.288, 11.76], [3.561, 1.946, 12.546], [4.889, 5.715, 14.15], [9.667, 4.363, 6.29], [8.791, 8.791, 8.434], [1.767, 4.867, 11.528], [9.619, 6.216, 7.954], [8.195, 3.984, 6.911], [3.912, 5.858, 10.66], [8.882, 0.385, 5.339], [7.023, 5.058, 6.555], [10.083, 3.481, 10.492], [2.601, 3.229, 6.074], [0.588, 0.042, 13.214], [9.472, 9.506, 15.028], [2.325, 1.642, 6.175], [2.741, 7.458, 15.803], [7.65, 1.052, 6.185], [5.795, 9.165, 12.93], [9.894, 7.629, 8.69], [3.62, 7.857, 12.11], [5.708, 5.776, 7.143], [1.197, 8.036, 6.414], [9.625, 8.334, 12.644], [0.794, 8.129, 8.012], [0.125, 5.529, 6.86], [5.74, 7.819, 10.592], [8.999, 10.402, 8.44], [2.305, 1.253, 7.778], [3.316, 5.684, 13.428], [0.942, 1.291, 5.433], [7.701, 0.554, 7.737], [5.988, 5.991, 8.73], [3.509, 1.893, 8.685], [5.725, 6.481, 12.808], [10.004, 7.481, 10.254], [2.762, 6.257, 11.923], [0.524, 9.231, 5.562], [5.23, 7.861, 12.161], [4.975, 10.218, 13.875], [0.092, 3.415, 13.12], [8.339, 3.732, 8.508], [4.224, 8.076, 15.862], [3.242, 3.494, 8.695], [4.696, 9.592, 7.251], [5.389, 7.23, 6.481], [7.774, 2.646, 6.132], [4.857, 0.524, 6.55], [4.173, 8.086, 7.159], [7.509, 2.625, 10.742], [3.883, 7.493, 8.652], [3.593, 0.827, 5.566], [8.812, 2.711, 9.803], [5.863, 4.379, 13.884], [10.321, 7.158, 11.805], [1.544, 5.079, 7.52], [6.196, 0.616, 5.652], [8.401, 0.246, 13.11], [4.864, 2.584, 11.848], [1.412, 7.249, 11.986], [0.556, 6.672, 5.794], [9.19, 1.05, 9.635], [9.8, 5.633, 12.084], [10.387, 0.167, 5.919], [2.803, 8.039, 6.298], [2.924, 4.26, 7.29], [9.64, 9.775, 13.439], [10.269, 0.291, 7.53], [5.042, 2.341, 21.013], [7.937, 0.582, 17.723], [6.098, 4.106, 22.499], [2.763, 0.672, 19.739], [1.824, 5.852, 23.476], [5.102, 5.855, 20.97], [2.147, 5.503, 17.62], [1.82, 5.787, 19.548], [0.279, 2.446, 16.932], [1.151, 1.871, 14.102], [3.86, 0.281, 12.736], [8.479, 7.716, 21.548], [9.509, 0.603, 23.254], [10.317, 1.84, 19.05], [10.241, 9.59, 19.56], [6.097, 0.605, 22.506], [8.295, 2.353, 23.6], [3.153, 7.604, 23.437], [6.986, 5.858, 21.881], [5.805, 1.057, 14.154], [3.118, 4.103, 19.807], [1.824, 9.349, 23.48], [4.068, 7.593, 21.589], [6.987, 2.354, 21.881], [1.579, 2.642, 19.889], [8.293, 5.847, 23.596], [7.994, 5.939, 19.89], [9.496, 3.916, 17.493], [6.781, 4.051, 18.313], [3.038, 7.529, 19.758], [9.51, 4.104, 23.241], [4.154, 9.562, 15.117], [3.218, 0.885, 17.528], [3.149, 0.601, 23.427], [0.072, 2.345, 22.538], [2.066, 2.502, 18.003], [6.987, 9.355, 21.884], [8.459, 4.005, 21.489], [2.6, 5.844, 21.633], [8.292, 9.349, 23.607], [0.071, 5.851, 22.54], [0.071, 9.349, 22.549], [6.096, 7.605, 22.508], [0.784, 4.098, 24.314], [4.112, 4.117, 21.623], [4.053, 0.593, 21.558], [6.61, 9.282, 17.569], [8.599, 4.093, 19.287], [6.416, 2.099, 17.786], [7.59, 2.241, 19.805], [9.509, 7.604, 23.25], [8.968, 7.768, 19.514], [3.151, 4.105, 23.426], [8.228, 7.968, 17.729], [8.499, 0.596, 21.53], [2.532, 9.345, 21.586], [4.184, 4.862, 15.56], [6.989, 2.404, 15.946], [2.14, 5.493, 15.637], [5.007, 9.355, 21.058], [0.783, 0.604, 24.323], [8.845, 0.538, 19.498], [7.496, 9.364, 19.83], [2.279, 9.6, 17.776], [0.431, 7.247, 19.41], [1.822, 2.35, 23.474], [0.782, 7.598, 24.321], [6.793, 9.686, 15.746], [1.772, 9.142, 19.573], [1.821, 1.116, 15.948], [0.409, 4.32, 19.913], [2.592, 2.372, 21.659], [5.232, 0.36, 18.077], [4.822, 5.261, 17.874], [9.338, 4.608, 14.872], [4.949, 8.146, 17.317], [7.889, 0.682, 15.043], [5.146, 2.881, 15.062], [9.826, 1.794, 15.293], [6.221, 4.421, 11.559], [1.099, 3.691, 15.549], [2.022, 1.864, 12.058], [0.177, 8.24, 16.349], [4.571, 2.566, 17.025], [6.096, 0.824, 10.894], [2.04, 10.136, 11.253], [3.301, 2.476, 14.07], [0.344, 6.277, 15.135], [5.197, 7.072, 15.039]]}, "run_times": ["melt and quench of 2 cells with the learned potential PET-MAD, 64 runs (161 atoms): 2,574 to 8,389 s each on 4 vCPUs (AMD EPYC, Intel Xeon).", "r²SCAN relaxation, 128 runs (161 atoms): 114 to 1,259 s each on 16 vCPUs (AMD EPYC, Intel Xeon).", "HSE06 single point, 4 runs (161 atoms): 429 to 962 s each on 16 vCPUs (AMD EPYC, Intel Xeon)."]}